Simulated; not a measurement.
{"formula": "K2CeMgSe4", "space_group": "P2/m", "property": "relaxed structure and formation energy", "method": {"name": "r²SCAN+rVV10", "program": "dft", "known_error": "On compounds with a large volume per atom in our tests, it missed measured formation enthalpies by 0.06 eV per atom and volumes by 1.7% on average. Its competing phases and elements may have used any of our builds. Put on one zero, their energies agreed within 0.13 meV per atom in nine of ten, but about one magnetic run in fifty ended in another state."}, "notes": ["A learned potential took the relaxation's first steps, and DFT finished it. No distortion of lower symmetry was looked for, except any that an order of spins or orbitals brings, so the crystal may be unstable against one.", "The hull is built from a list of measured and predicted phases of these elements, in the same method. Most of those were relaxed by a learned potential and then loosely by DFT, which in a few left the potential's cell as it was.", "A label such as K1 counts that element's sites, in the structure's order.", "The formation energy is relative to bcc K, fcc Ce, hcp Mg and trigonal Se.", "Our list of phases has no other structure of this formula, so none was compared.", "r²SCAN leaves the 4f electron of trivalent Ce at the Fermi level, which can make an insulator a metal. A partly filled 4f shell has several states in r²SCAN, and a calculation can end in one that is up to 0.1 eV per atom above the lowest."], "caution": "Some of these results are doubtful; see the notes after them.", "structure": {"cell": {"a": 7.049, "b": 4.2, "c": 7.919, "beta": 107.94}, "sites": [["K", "1a", 0, 0, 0], ["K", "1e", 0.5, 0.5, 0], ["Ce", "1f", 0, 0.5, 0.5], ["Mg", "1g", 0.5, 0, 0.5], ["Se", "2m", 0.2399, 0, 0.7073], ["Se", "2n", 0.2704, 0.5, 0.3015]], "relaxed_in": "r²SCAN+rVV10", "before_relaxation": {"source": "a calculated one from the Alexandria database", "space_group": "P2/m", "cell": {"a": 7.127, "b": 4.25, "c": 8.037, "beta": 108.06}, "sites": [["K", "1a", 0, 0, 0], ["K", "1e", 0.5, 0.5, 0], ["Ce", "1f", 0, 0.5, 0.5], ["Mg", "1g", 0.5, 0, 0.5], ["Se", "2m", 0.2371, 0, 0.7051], ["Se", "2n", 0.2714, 0.5, 0.3046]]}}, "values": {"formation_energy_eV_per_atom": -1.653, "energy_above_hull_meV_per_atom": 22, "cohesive_energy_eV_per_atom": 4.0, "band_gap_eV": 1.05, "gap_is_direct": true, "least_direct_gap_eV": 1.05, "density_g_per_cm3": 4.16, "volume_Å3_per_atom": 27.88, "magnetic_order": "none", "dimensions_of_bonding": 3, "is_polar": false, "nearest_neighbours_Å": {"Mg–Se": 2.81, "Ce–Se": 2.82, "K–Se": 3.24}, "neighbours": {"K1": "6 Se (2 at 3.26 and 4 at 3.31 Å) [KSe₆ octahedron, angles 78 to 102°]", "K2": "6 Se (4 at 3.24 and 2 at 3.27 Å) [KSe₆ octahedron, angles 77 to 103°]", "Ce": "6 Se (2 at 2.82 and 4 at 2.87 Å) [CeSe₆ octahedron, angles 86 to 94°]", "Mg": "6 Se (2 at 2.81 and 4 at 2.82 Å) [MgSe₆ octahedron, angles 84 to 96°]", "Se1": "1 Mg at 2.81 Å, 2 Ce at 2.87 Å and 3 K (2 at 3.24 and 1 at 3.26 Å)", "Se2": "2 Mg at 2.82 Å, 1 Ce at 2.82 Å and 3 K (1 at 3.27 and 2 at 3.31 Å)"}, "lowest_mixture_of_other_formulas": [{"formula": "K2CeSe3", "space_group": "C2/m", "share_of_atoms": 0.75, "formation_energy_eV_per_atom": -1.741, "structure_is_from": "Alexandria"}, {"formula": "MgSe", "space_group": "Fm-3m", "share_of_atoms": 0.25, "formation_energy_eV_per_atom": -1.473, "structure_is_from": "the Materials Project"}], "energy_above_that_mixture_meV_per_atom": 22}, "notes_on_the_results": {"notes": ["Through its 6 Se, Ce shares edges with 2 Ce and 4 Mg. Through its 6 Se, Mg shares edges with 4 Ce and 2 Mg. That count leaves out K.", "No moments survive from a start with parallel spins.", "The band gap is direct, at Γ. The conduction bands are as low at the zone-boundary point k = (0, 0, 0.5), to within 0.01 eV. Here k is in the reciprocal axes of the conventional cell.", "At its size, the gap in r²SCAN+rVV10 is typically 20 to 40% too narrow, by our tests, and can be under half the real one.", "Its Ce comes out tetravalent, with no moment, which is doubtful in a compound without N, O, F or Cl: in our tests Ce was trivalent in all 30 such compounds that had a gap and a measured structure, though most of their formulas ask for that. So the real crystal, if it exists, may have moments on Ce, and then a narrower gap or none, whatever the method's usual error."]}, "run_times": {"relaxation_and_ground_state": ["The learned potential PET-MAD, first guess at the structure, which DFT may not use (8 atoms): 13 s on 4 vCPUs (AMD EPYC).", "r²SCAN+rVV10 single point, 2 runs (8 atoms): 9 s (180 k-points) and 15 s (48 k-points, spin-polarised) on 4 vCPUs.", "r²SCAN+rVV10 relaxation (8 atoms, 96 k-points, 5 steps): 10 s on 16 vCPUs (Intel Xeon).", "r²SCAN+rVV10 single point with band energies (8 atoms, 48 k-points, bands at 99 k-points): 11 s on 16 vCPUs (Intel Xeon).", "r²SCAN+rVV10 single point with band energies, 2 runs (8 atoms, 48 k-points): 8 s (bands at 25 k-points) and 20 s (bands at 9 k-points) on 4 vCPUs.", "Together these used 9.9 vCPU-minutes."]}}